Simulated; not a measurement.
{"formula": "Ti5ZnGa3", "space_group": "P6_3/mcm", "property": "altermagnetism and spin splitting", "method": {"name": "r²SCAN", "program": "dft", "known_error": "Its classing of a given order agreed with a second analysis for all 137 antiferromagnets in our tests, so it is as sure as the calculated order and structure."}, "notes": ["The remaining notes are on the crystal's structure and ground state.", "r²SCAN can give a metal moments that are too large, or that the real one lacks, and can choose the wrong order."], "values": {"is_altermagnet": false, "largest_spin_moment_within_a_sphere_μB": 0.51}, "structure": {"cell": {"a": 7.795, "c": 5.397}, "sites": [["Ti", "4d", "1/3", "2/3", 0], ["Ti", "6g", 0.2986, 0, 0.25], ["Zn", "2b", 0, 0, 0], ["Ga", "6g", 0.6337, 0, 0.25]], "relaxed_in": "r²SCAN", "starting_structure": "a calculated one from the Alexandria database"}, "ground_state": {"method": "r²SCAN", "program": "dft", "energy_above_hull_meV_per_atom": 15, "magnetic_order": "antiferromagnetic"}, "notes_on_the_results": {"notes": ["In the calculated order, spins are parallel out to 2.70 Å, and opposed in all of the Ti1–Ti1 pairs at 4.50 Å and in all at 5.25 Å. An element's sites are numbered as they come in the structure. The real crystal's pattern can be another.", "It isn't an altermagnet, since an inversion takes one spin's atoms to the other's, which makes the two spins' bands the same at every k-point. None of the orders that were searched is one."]}}